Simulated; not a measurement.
{"material": "amorphous SiO₂/largely crystalline HfO₂ with an oxide layer of 50% La and 50% Sc", "family": "dipole layers between amorphous silica and largely crystalline hafnia", "design": {"dopant": "La", "codopant": "Sc", "share": 50}, "added_cations_1e14_per_cm2": {"La": 3.63, "Sc": 3.63}, "method": "Learned potentials made this structure. NEP89 quenched the two films, and PET-MAD relaxed them, and then, with every mass set to 25 u, melted the middle of the stack at 5000 K, held it at 3200 K for 4.5 ps, cooled it to 1400 K in 9 ps and then to 100 K, and relaxed it. r²SCAN at 500 eV (PAW, Γ point, dipole correction) then relaxed it for up to 12 steps, towards 0.12 eV/Å. Atoms tagged 0 stayed where the potentials put them, and those tagged 2 moved as one body. The undoped stacks' and crystalline oxides' values were calculated beforehand in the DFT code, with the same PAW files. A threshold shift is the vacuum step of a blank, which is the same stack with a layer of HfO₂, less this stack's.", "check_against_measurements": "This method missed its check: for six elements, differences between mean shifts were 0.32 V off, where 0.25 was allowed and predicting no change gives 0.44. That supports a large change's direction, and not its size. The other quantities are unchecked. Measured with Sc alone, in other stacks: −0.05 V for a whole film of its oxide, with fixed charge taken out (Adachi et al., ECS Transactions 11(4), 157, 2007).", "limits": "There is no silicon channel, gate metal or fixed charge, and the layer was put at the interface by hand. The potentials have no explicit long-range electrostatics. PET-MAD's energies favour large dipoles more than r²SCAN's do, so it probably exaggerates differences between layers. The slab's free faces can set its gap. The melt's height is fixed by an assumed volume for each oxide, which the added thickness mostly repeats.", "note": "This is one small glass. Its step scatters from glass to glass by 0.6 to 1.2 V, depending on the layer, so only the mean of many is a prediction. A state's shares are as the DFT code divides it among the atoms, and another division would give other shares.", "zero_of_the_shifts": "The blank only adds HfO₂ to HfO₂, which should shift nothing, yet its vacuum step lies 0.26 ± 0.05 V from that of the stack with no layer, for an unknown cause. So the zero of these shifts is unsure by about that much, and those from the blank were mostly more negative than the measured ones.", "threshold_shift_of_all_cells_V": {"mean": -0.437, "standard_error": 0.065, "cells": 128, "mean_from_the_stack_with_no_layer": -0.172}, "r2SCAN": {"vacuum_step_hafnia_less_silica_eV": 0.323, "slab_gap_eV": 3.451, "highest_filled_state_shares": {"O": 0.96, "Si": 0.0, "Hf": 0.04, "La": 0.0, "Sc": 0.0}, "lowest_empty_state_shares": {"O": 0.6, "Si": 0.39, "Hf": 0.0, "La": 0.01, "Sc": 0.0}, "threshold_shift_V": -1.816, "largest_force_left_eV_per_angstrom": 0.085, "dopants": {"La": {"effective_coordination_number": 5.81, "oxygen_bond_angstrom": 2.446, "share_of_its_oxygens_on_Si": 0.61, "share_of_its_oxygens_on_Hf": 0.48}, "Sc": {"effective_coordination_number": 4.51, "oxygen_bond_angstrom": 2.053, "share_of_its_oxygens_on_Si": 0.5, "share_of_its_oxygens_on_Hf": 0.5}}, "Si_O_Si_bridges": 39, "oxygens_on_one_Si": 17, "O_O_bonds": 0}, "HSE06_on_that_structure": {"vacuum_step_hafnia_less_silica_eV": 0.271, "slab_gap_eV": 4.47}, "structure_from_the_learned_potentials": {"cell_angstrom": [10.5, 10.5, 29.0], "elements": "O Si Si O O Si Si O O Si O O Si O O O O O Si O O O O O O O O O Si O O Si O O O Si Si O O O Si O O O Si O O Si O O Si Si Si O Si O O O O Si O O Si Si Si O Si Si O O O O Hf Hf O Hf Hf O O O Hf Hf O O O O O O O O O O Hf O O O Hf Hf Hf O O O O O O Hf O Hf O O O O O O O O O Hf Hf Hf O O O Hf O O O Hf O O Hf Hf Hf O O Hf O O Hf O O Hf O Hf La O Sc O O Sc O O O O La O O La O Sc La O O Sc", "tags": "10001011111010010011000010101010111011110000100001011100011010100010011012111211221212221212222112122111222112121122222121111112121121222211112211111111111111111111", "positions_angstrom": [[8.188, 1.242, 14.638], [2.773, 7.508, 6.047], [5.548, 6.995, 6.851], [3.584, 1.217, 7.792], [2.303, 1.789, 9.944], [3.217, 6.475, 8.558], [10.126, 4.702, 10.513], [1.28, 1.322, 12.306], [4.028, 10.271, 10.067], [4.742, 9.877, 11.487], [7.588, 2.63, 9.105], [2.497, 7.604, 7.647], [0.677, 4.175, 16.264], [8.548, 8.969, 5.889], [0.393, 4.509, 6.626], [0.419, 6.853, 14.014], [6.854, 7.806, 7.363], [10.115, 5.268, 8.989], [3.67, 1.206, 9.389], [4.9, 8.258, 11.429], [9.142, 8.653, 8.46], [6.147, 5.694, 6.09], [2.276, 0.732, 5.66], [8.913, 0.657, 7.427], [0.395, 3.312, 10.667], [10.33, 0.14, 5.282], [10.491, 10.339, 14.559], [8.212, 4.478, 7.333], [8.88, 10.404, 14.199], [4.796, 1.503, 5.51], [8.591, 4.551, 11.004], [2.027, 4.667, 6.58], [2.969, 6.831, 10.097], [3.812, 10.279, 12.731], [4.972, 2.083, 9.755], [0.05, 9.358, 8.88], [6.046, 3.178, 9.311], [0.946, 4.5, 17.922], [8.023, 0.267, 9.86], [2.787, 7.397, 12.725], [6.69, 4.342, 6.79], [7.545, 0.778, 5.166], [4.416, 7.71, 5.895], [2.776, 3.269, 6.17], [7.725, 0.541, 11.492], [5.593, 3.934, 7.933], [2.401, 5.958, 5.612], [9.656, 5.201, 7.442], [9.346, 6.672, 6.831], [6.802, 4.251, 13.098], [8.824, 0.057, 5.894], [1.686, 2.502, 11.301], [9.966, 5.955, 12.945], [0.573, 9.4, 10.309], [1.202, 10.078, 5.987], [2.55, 5.073, 8.068], [4.798, 6.534, 8.212], [0.197, 5.878, 11.487], [2.76, 3.559, 11.857], [6.364, 1.635, 5.923], [6.142, 3.974, 10.71], [6.475, 1.238, 7.505], [7.429, 3.711, 11.716], [3.366, 1.736, 6.277], [7.773, 1.135, 8.489], [0.888, 9.844, 7.578], [3.775, 7.031, 11.498], [8.456, 7.984, 7.155], [6.737, 3.186, 5.678], [4.762, 5.821, 11.795], [7.782, 2.127, 11.803], [1.851, 8.677, 5.394], [4.323, 3.793, 19.708], [4.496, 2.277, 23.408], [10.061, 5.414, 16.216], [7.993, 3.518, 19.686], [1.24, 8.865, 19.6], [2.745, 1.129, 23.832], [5.134, 7.895, 16.074], [9.97, 9.802, 20.006], [2.743, 10.195, 22.305], [6.248, 10.193, 22.303], [0.067, 2.736, 15.942], [4.496, 3.53, 21.826], [8.244, 8.984, 14.868], [6.248, 8.82, 23.773], [9.746, 8.82, 23.784], [8.007, 8.782, 21.822], [4.581, 2.267, 18.416], [2.744, 6.382, 23.833], [4.41, 10.218, 17.93], [4.496, 0.806, 22.017], [9.743, 4.94, 22.309], [7.995, 6.058, 22.013], [6.247, 1.128, 23.831], [2.627, 9.687, 15.208], [9.564, 5.908, 18.185], [4.495, 7.528, 23.405], [2.477, 6.12, 18.372], [0.988, 8.782, 21.822], [7.998, 3.532, 21.824], [2.597, 10.205, 20.211], [2.459, 6.935, 16.433], [7.23, 9.969, 17.997], [0.995, 0.809, 22.016], [2.742, 4.941, 22.311], [4.494, 6.055, 22.018], [0.896, 3.218, 19.688], [6.212, 4.443, 20.152], [6.247, 3.57, 23.779], [3.07, 7.907, 18.81], [7.998, 0.809, 22.013], [9.675, 4.553, 13.651], [8.233, 4.452, 17.962], [0.995, 3.531, 21.829], [2.742, 8.821, 23.773], [6.246, 6.38, 23.832], [7.998, 2.276, 23.407], [6.246, 4.942, 22.308], [9.104, 7.054, 15.223], [4.497, 8.78, 21.822], [9.648, 2.179, 19.759], [1.668, 9.856, 17.748], [5.976, 1.054, 17.477], [0.619, 7.009, 18.982], [9.741, 4.783, 20.079], [6.312, 2.681, 16.383], [7.997, 7.528, 23.404], [1.236, 1.86, 18.169], [9.741, 3.568, 23.783], [8.869, 0.449, 18.818], [2.956, 0.956, 18.679], [0.992, 7.529, 23.406], [4.083, 4.957, 18.055], [9.742, 6.376, 23.834], [9.746, 10.19, 22.307], [9.746, 1.125, 23.834], [0.993, 6.056, 22.018], [3.464, 8.737, 16.816], [7.242, 1.774, 19.01], [2.59, 4.946, 20.136], [0.965, 0.767, 16.276], [2.746, 3.571, 23.784], [0.995, 2.275, 23.411], [8.181, 3.451, 15.195], [4.525, 2.45, 13.982], [2.448, 6.293, 14.509], [4.249, 5.312, 14.263], [5.747, 10.485, 15.701], [4.482, 3.934, 12.653], [6.228, 10.476, 11.714], [8.743, 10.262, 12.508], [2.943, 1.552, 16.193], [7.46, 6.048, 15.284], [6.201, 6.675, 13.528], [8.624, 6.901, 13.064], [9.687, 0.409, 17.122], [1.407, 9.646, 12.717], [2.74, 2.433, 20.097], [4.134, 0.62, 14.623], [4.233, 3.661, 16.01], [8.732, 7.464, 17.217], [1.963, 4.513, 15.401], [6.822, 8.837, 16.421]]}, "structure_after_r2SCAN": {"cell_angstrom": [10.5, 10.5, 29.0], "elements": "O Si Si O O Si Si O O Si O O Si O O O O O Si O O O O O O O O O Si O O Si O O O Si Si O O O Si O O O Si O O Si O O Si Si Si O Si O O O O Si O O Si Si Si O Si Si O O O O Hf Hf O Hf Hf O O O Hf Hf O O O O O O O O O O Hf O O O Hf Hf Hf O O O O O O Hf O Hf O O O O O O O O O Hf Hf Hf O O O Hf O O O Hf O O Hf Hf Hf O O Hf O O Hf O O Hf O Hf La O Sc O O Sc O O O O La O O La O Sc La O O Sc", "tags": "10001011111010010011000010101010111011110000100001011100011010100010011012111211221212221212222112122111222112121122222121111112121121222211112211111111111111111111", "positions_angstrom": [[8.076, 1.448, 14.545], [2.773, 7.508, 6.047], [5.548, 6.995, 6.851], [3.584, 1.217, 7.792], [2.277, 1.924, 9.911], [3.217, 6.475, 8.558], [10.076, 4.779, 10.534], [1.299, 1.458, 12.316], [3.934, 10.338, 10.066], [4.674, 9.979, 11.478], [7.587, 2.642, 9.081], [2.497, 7.604, 7.647], [0.552, 4.419, 16.198], [8.548, 8.969, 5.889], [0.393, 4.509, 6.626], [0.33, 7.075, 13.951], [6.854, 7.806, 7.363], [10.115, 5.268, 8.989], [3.63, 1.28, 9.39], [4.841, 8.363, 11.4], [9.142, 8.653, 8.46], [6.147, 5.694, 6.09], [2.276, 0.732, 5.66], [8.913, 0.657, 7.427], [0.328, 3.386, 10.711], [10.33, 0.14, 5.282], [10.358, 10.505, 14.543], [8.212, 4.478, 7.333], [8.758, 10.591, 14.162], [4.796, 1.503, 5.51], [8.527, 4.642, 10.968], [2.027, 4.667, 6.58], [2.925, 6.876, 10.072], [3.762, 10.389, 12.723], [4.969, 2.102, 9.754], [0.05, 9.358, 8.88], [6.046, 3.189, 9.309], [0.808, 4.746, 17.851], [7.988, 0.293, 9.863], [2.717, 7.531, 12.663], [6.69, 4.342, 6.79], [7.545, 0.778, 5.166], [4.416, 7.71, 5.895], [2.776, 3.269, 6.17], [7.656, 0.643, 11.472], [5.593, 3.934, 7.933], [2.401, 5.958, 5.612], [9.656, 5.201, 7.442], [9.346, 6.672, 6.831], [6.717, 4.37, 13.061], [8.824, 0.057, 5.894], [1.668, 2.627, 11.287], [9.88, 6.147, 12.903], [0.551, 9.48, 10.311], [1.202, 10.078, 5.987], [2.55, 5.073, 8.068], [4.798, 6.534, 8.212], [0.122, 6.009, 11.452], [2.72, 3.728, 11.777], [6.364, 1.635, 5.923], [6.103, 4.066, 10.652], [6.475, 1.238, 7.505], [7.363, 3.821, 11.694], [3.366, 1.736, 6.277], [7.773, 1.135, 8.489], [0.888, 9.844, 7.578], [3.72, 7.138, 11.463], [8.456, 7.984, 7.155], [6.737, 3.186, 5.678], [4.723, 5.939, 11.746], [7.695, 2.232, 11.748], [1.851, 8.677, 5.394], [4.169, 4.062, 19.631], [4.333, 2.569, 23.319], [9.941, 5.652, 16.139], [7.832, 3.779, 19.605], [1.079, 9.129, 19.535], [2.582, 1.421, 23.743], [4.97, 8.14, 15.992], [9.823, 10.079, 19.926], [2.58, 10.487, 22.216], [6.085, 10.485, 22.214], [-0.056, 2.981, 15.869], [4.333, 3.822, 21.738], [8.088, 9.189, 14.809], [6.085, 9.112, 23.684], [9.583, 9.112, 23.696], [7.844, 9.074, 21.733], [4.447, 2.521, 18.357], [2.58, 6.674, 23.745], [4.258, 10.454, 17.866], [4.333, 1.098, 21.928], [9.58, 5.232, 22.22], [7.832, 6.35, 21.925], [6.084, 1.42, 23.742], [2.482, 9.901, 15.128], [9.429, 6.145, 18.116], [4.332, 7.82, 23.316], [2.322, 6.38, 18.316], [0.824, 9.074, 21.733], [7.835, 3.824, 21.736], [2.435, 10.474, 20.121], [2.306, 7.179, 16.371], [7.094, 10.202, 17.946], [0.832, 1.101, 21.927], [2.579, 5.233, 22.223], [4.331, 6.347, 21.93], [0.739, 3.471, 19.621], [6.057, 4.712, 20.057], [6.084, 3.862, 23.69], [2.926, 8.16, 18.748], [7.835, 1.101, 21.924], [9.586, 4.749, 13.605], [8.111, 4.672, 17.856], [0.831, 3.823, 21.74], [2.578, 9.113, 23.684], [6.082, 6.672, 23.743], [7.835, 2.568, 23.318], [6.082, 5.234, 22.22], [8.995, 7.283, 15.165], [4.334, 9.072, 21.733], [9.487, 2.445, 19.689], [1.509, 10.101, 17.669], [5.831, 1.276, 17.438], [0.469, 7.272, 18.898], [9.576, 5.054, 19.993], [6.184, 2.887, 16.327], [7.834, 7.82, 23.316], [1.069, 2.113, 18.109], [9.578, 3.86, 23.694], [8.712, 0.717, 18.758], [2.806, 1.228, 18.597], [0.829, 7.821, 23.317], [3.925, 5.213, 17.976], [9.579, 6.668, 23.745], [9.583, 10.482, 22.218], [9.582, 1.417, 23.745], [0.83, 6.348, 21.929], [3.304, 8.973, 16.768], [7.083, 2.029, 18.951], [2.44, 5.223, 20.061], [0.81, 1.01, 16.224], [2.582, 3.863, 23.695], [0.832, 2.567, 23.322], [8.069, 3.654, 15.185], [4.399, 2.63, 13.957], [2.366, 6.489, 14.477], [4.159, 5.498, 14.222], [5.628, 10.714, 15.654], [4.421, 4.085, 12.638], [6.159, 10.577, 11.677], [8.682, 10.392, 12.482], [2.811, 1.768, 16.174], [7.351, 6.268, 15.228], [6.11, 6.86, 13.482], [8.538, 7.093, 12.989], [9.521, 0.705, 17.058], [1.336, 9.774, 12.752], [2.588, 2.704, 20.014], [4.012, 0.817, 14.589], [4.108, 3.869, 15.993], [8.614, 7.703, 17.132], [1.849, 4.733, 15.34], [6.673, 9.062, 16.376]]}, "run_times": ["melt and quench of 2 cells with the learned potential PET-MAD, 64 runs (164 atoms): 2,180 to 5,998 s each on 4 vCPUs (AMD EPYC, Intel Xeon).", "r²SCAN relaxation, 128 runs (164 atoms): 141 to 934 s each on 16 vCPUs (AMD EPYC, Intel Xeon).", "HSE06 single point, 4 runs (164 atoms): 595 to 769 s each on 16 vCPUs (AMD EPYC, Intel Xeon)."]}